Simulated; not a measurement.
{"formula": "ZnCrSnF6", "space_group": "Cc", "property": "effective masses", "method": {"name": "r²SCAN+U without spin–orbit coupling or phonons, as the bare bands' conductivity masses, averaged over each edge's carriers at 300 K", "program": "The DFT code and BoltzTraP2 26.3.1"}, "notes": ["A carrier's mass is the harmonic mean over directions.", "The distance to the next band is the least at one k-point, among the states within 0.1 eV of the edge.", "A density-of-states mass is that of one band with both spins which would hold as many carriers.", "The moments are held in their order, which a real crystal may have lost at 300 K. Another order, even of nearly the same energy, can halve or double a heavy mass.", "Values are capped at 50 mₑ. A heavier mass is only rough, and the interpolation's noise can make it far too light.", "These masses can depend strongly on the U, and with the same U two codes differed by a quarter in one of our tests. Real carriers in such a crystal may hop as small polarons, which are left out.", "Coordinates of k are in the reciprocal axes of the conventional cell.", "The remaining notes are on the crystal's structure and ground state.", "In our tests on five chlorides and bromides, the gap in r²SCAN with a U was up to 1.5 eV too narrow. We have tested no fluoride, whose gap may be several eV too narrow.", "r²SCAN+U can choose the wrong magnetic order, or give one to a crystal that really has none.", "With a U, an order of the d orbitals can distort a crystal far more than it really does."], "caution": "Some of these results are doubtful; see the notes after them.", "values": {"electron_mass_mₑ": 1.4, "electron_masses_by_direction_mₑ": {"at 20° from [101]": 0.77, "along b": 2.1, "at 15° from [10−1]": 2.5}, "electron_density_of_states_mass_mₑ": 0.95, "effective_density_of_conduction_states_at_300_K_per_cm3": 2.3e+19, "conduction_bottom_at": "zone-boundary point k = (0, 1, 0)", "distance_to_the_next_conduction_band_of_its_spin_eV": 0.37, "distance_to_the_conduction_bottom_of_the_other_spin_eV": 0.21, "hole_mass_mₑ": 34, "hole_masses_by_direction_mₑ": {"at 29° from the normal to the bc plane": 22, "at 2° from [10−1]": 39, "along b": "over 50"}, "hole_density_of_states_mass_mₑ": 10, "effective_density_of_valence_states_at_300_K_per_cm3": 8.4e+20, "valence_top_at": "zone-boundary point k = (0, 1, 0)", "distance_to_the_next_valence_band_of_its_spin_eV": 0.0, "distance_to_the_valence_top_of_the_other_spin_eV": 1.65}, "structure": {"cell": {"a": 5.248, "b": 10.668, "c": 9.933, "beta": 94.32}, "sites": [["Zn", "4a", 0, 0.1371, 0], ["Cr", "4a", 0.016, 0.1646, 0.4784], ["Sn", "4a", 0.0187, 0.496, 0.2301], ["F", "4a", 0.172, 0.0091, 0.4158], ["F", "4a", 0.1947, 0.3692, 0.8655], ["F", "4a", 0.2281, 0.3589, 0.3506], ["F", "4a", 0.3374, 0.2167, 0.5781], ["F", "4a", 0.3414, 0.1951, 0.0593], ["F", "4a", 0.363, 0.4893, 0.6248]], "relaxed_in": "r²SCAN+U (U = 1 eV on Cr)", "starting_structure": "a calculated one from the Alexandria database"}, "ground_state": {"method": "r²SCAN+U", "program": "dft", "energy_above_hull_meV_per_atom": 106, "magnetic_order": "ferromagnetic", "kind_of_order_is_decided_in_this_method": false}, "notes_on_the_results": {"notes": ["Holes, whose edge lies at the zone-boundary point k = (0, 1, 0): 21.6 mₑ at 29° from the normal to the bc plane, 39.2 at 2° from [10−1] and 60 along b, with a harmonic mean of 34.0. Their density-of-states mass, that of one band with both spins which would hold as many carriers as all their valleys do, is 10.4 mₑ. At the edge's own wavevector, the next band of its spin lies 0.09 eV lower. Among the states within 0.1 eV of the edge, that vertical distance falls to zero. The other spin's edge lies about 1.65 eV lower.", "The remaining notes are on the crystal's structure and ground state.", "The crystal's relaxation moved far from the starting structure.", "The crystal's relaxation began in space group P-31c with 18 atoms in the primitive cell, and didn't keep that symmetry.", "The magnetic order is undecided, since the lowest states are too close to rank with confidence.", "The gap depends on the order: in r²SCAN+U and on the same k-points, another state, with opposed spins and no net moment, has a gap that is 0.13 eV wider."], "on_the_method": {"known_error": "We have no test on magnets or on bands as narrow as its holes', whose masses depend strongly on the functional and the U, and whose real carriers often hop as small polarons."}}, "run_times": {"this_property": ["r²SCAN+U single point with band energies, 5 runs (18 atoms, 144 k-points, spin-polarised): from 33 s (bands at 72 k-points) to 2.0 min (bands at 320 k-points) on 16 vCPUs (AMD EPYC), summing to 6.8 min.", "BoltzTraP2, band interpolation and Boltzmann transport (18 atoms, 5 bands, 440 irreducible k-points): 8 s on 4 vCPUs (Intel Xeon).", "Together these used 1.8 vCPU-hours."]}}